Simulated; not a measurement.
{"material": "amorphous Hf₈₁Al₁₉ oxide", "nominal_atomic_percent": {"Al": 6.54, "Hf": 27.88, "O": 65.58}, "how_its_cells_were_made": "The learned potential PET-MAD-S 1.6 cooled 6 melts of about 99 atoms (starting temperature 4300 to 4500 K) at 96 to 290 K/ps, with its pressure corrected to DFT's, to 45% of their starting temperature, and then to 300 K in a few ps. VASP, in r²SCAN+rVV10 without spin, then relaxed each glass's atoms and volume at 0 K. Springs kept the hot anions from pairing. So fast a quench leaves more disorder than a real glass has, and the composition may really crystallise or unmix.", "cell": "Number 6 of 6. One cell's values scatter about the glass's.", "atoms_in_the_cell": {"Al": 6, "Hf": 27, "O": 63}, "structure": {"method": "A learned potential's quench, last relaxed in r²SCAN+rVV10 by our DFT code.", "cubic_cell_side_angstrom": 10.404, "positions_angstrom": {"Al": [[0.62, 8.62, 6.4], [6.71, 7.91, 0.49], [2.75, 2.81, 8.81], [7.94, 5.14, 9.86], [5.81, 2.74, 9.19], [1.48, 9.97, 9.09]], "Hf": [[7.52, 4.57, 3.7], [1.8, 6.35, 8.94], [4.86, 9.21, 8.64], [0.22, 6.27, 1.95], [0.33, 2.81, 3.68], [3.34, 0.8, 0.77], [2.38, 8.82, 2.94], [4.89, 5.84, 9.14], [10.26, 2.59, 9.49], [8.86, 0.26, 4.4], [4.74, 6.4, 2.6], [8.49, 2.5, 6.72], [3.81, 7.2, 5.91], [7.87, 0.06, 9.41], [7.2, 7.28, 7.21], [2.5, 0.81, 6.0], [7.78, 2.51, 1.42], [4.22, 2.55, 3.52], [5.43, 3.99, 6.28], [5.83, 0.02, 5.96], [9.78, 5.43, 6.64], [7.85, 7.7, 3.8], [10.03, 10.04, 1.49], [2.29, 3.99, 6.04], [9.57, 7.85, 9.46], [2.51, 4.35, 1.3], [5.82, 10.13, 2.7]], "O": [[3.98, 9.56, 1.94], [0.0, 7.31, 7.52], [7.49, 0.87, 2.61], [4.02, 7.81, 3.93], [1.39, 5.27, 7.31], [9.71, 9.3, 5.49], [4.82, 0.62, 4.3], [8.91, 3.82, 0.05], [1.95, 7.69, 5.68], [3.57, 7.24, 8.08], [5.95, 9.57, 10.39], [8.08, 6.68, 0.28], [8.83, 3.16, 3.13], [1.34, 8.18, 9.45], [0.24, 6.17, 10.37], [1.58, 3.8, 9.8], [5.53, 8.39, 6.53], [8.04, 4.27, 5.77], [1.64, 1.35, 9.6], [6.88, 9.39, 4.53], [7.44, 1.18, 5.62], [6.29, 4.44, 9.6], [8.38, 5.93, 8.27], [9.75, 3.75, 7.8], [8.92, 9.13, 2.98], [8.94, 6.1, 3.07], [5.0, 1.51, 1.93], [5.9, 3.46, 4.36], [6.09, 7.51, 9.02], [9.01, 1.39, 8.32], [3.75, 5.26, 5.4], [3.98, 10.32, 6.91], [4.18, 2.22, 9.7], [3.89, 4.14, 7.96], [3.27, 9.88, 9.56], [0.57, 8.18, 2.2], [10.15, 9.84, 9.68], [5.71, 5.85, 7.08], [6.82, 4.17, 1.9], [4.13, 4.44, 2.56], [0.46, 4.43, 5.11], [2.11, 10.08, 4.41], [3.2, 5.6, 10.19], [8.33, 9.04, 0.45], [5.29, 6.65, 0.71], [1.35, 10.01, 7.26], [1.67, 10.22, 1.45], [0.77, 4.31, 2.26], [8.21, 8.76, 8.19], [6.89, 1.76, 10.15], [10.29, 0.93, 3.05], [1.91, 2.4, 7.27], [9.4, 1.42, 0.59], [2.21, 2.51, 4.45], [9.91, 1.87, 5.38], [6.29, 0.13, 8.0], [8.4, 6.87, 5.66], [6.47, 2.82, 7.54], [6.28, 6.21, 3.94], [2.65, 2.42, 1.88], [6.44, 8.16, 2.3], [4.07, 2.56, 5.82], [2.4, 6.38, 2.22]]}}, "density": {"method": "The volume that VASP's r²SCAN+rVV10 gave after the learned potential's quench.", "known_error": "It was 4% from the measured density (root mean square) in 45 oxide glasses and dense films.", "g_per_cm3": 8.83}, "thermal_conductivity": {"method": "Calculated by the harmonic theory of Allen and Feldman, in r²SCAN+rVV10 without spin, by our plane-wave PAW DFT code. That relaxed the cell's atoms again at its volume, to 0.003 eV/Å, and found its force constants by perturbation theory, at 500 eV and Γ. They were interpolated to 4×4×4 wavevectors, with the long-ranged forces of the Born charges. A mode's diffusivity sums its couplings to the others by the heat flux, and we gave that sum's delta function a Gaussian's standard deviation of 1.3 meV, which is four spacings of the lower half of the modes. The modes have Bose–Einstein statistics, and the structure is frozen at every temperature. Anharmonicity, the long free paths of sound waves, any electrons' heat and a film's interfaces are left out.", "known_error": "It usually reads low, and it failed its check on films. For about 55 bulk oxide glasses at room temperature, it gave a median 0.8 of the measured value, and 0.65 to 1.1 for eight in ten. About a quarter of those were measured as diffusivities, which we multiplied by our own heat capacities. For 19 oxide and nitride films the median was 0.8 too, but that range was 0.5 to 1.6, and it predicted the changes between one laboratory's films no better than assuming none. In–Zn and In–Ga–Zn oxides read 0.45 to 0.75, and no oxide of Hf or Zr could be checked. Other temperatures are nearly unchecked, and the cold values can be much lower still, as Si₃N₄'s was at 100 K.", "at_300_k_w_per_m_k": 0.879, "along_x_y_and_z_at_300_k_w_per_m_k": [0.888, 0.902, 0.847], "by_temperature_w_per_m_k": {"100 K": 0.409, "150 K": 0.576, "200 K": 0.708, "250 K": 0.807, "300 K": 0.879, "400 K": 0.971, "500 K": 1.02, "600 K": 1.05}}, "dielectric_response": {"method": "Perturbation theory in r²SCAN+rVV10 by our DFT code, on a shifted 2×2×2 mesh, with the ions' part from the harmonic modes at Γ. One soft mode can dominate that part in a cell.", "known_error": "These weren't themselves checked against measurements. In 356 oxide cells both constants were a median 2% above those of a method in VASP, whose static constant erred by about 25% against measured oxides. That one was 1.6 to 1.8 times too high for five of nine films with much La or Zr, and only 0.4 to 0.6 of the four highest measured constants, those of Nb₂O₅, SrTa₂O₆, LaLuO₃ and a bismuth borate.", "electronic_dielectric_constant": 4.25, "static_dielectric_constant": 18.9, "mean_born_charges_e": {"Al": 3.08, "Hf": 4.96, "O": -2.42}}, "notes_on_the_results": {"remarks": ["1 of the 6 melts showed Bragg peaks at first, and ended amorphous only when cooled again, faster."]}, "run_times": ["r²SCAN+rVV10 relaxation, perturbation theory with a field and Allen–Feldman sums in our DFT code (96 atoms): 728 s on 16 vCPUs (AMD EPYC)."]}